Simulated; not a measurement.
{"formula": "HfTiAsP", "space_group": "P-3m1", "property": "electric field gradients and quadrupole couplings", "method": {"name": "r²SCAN", "program": "dft", "known_error": "In our tests on 74 crystals, 83 quadrupole couplings of various elements lay typically 10% from the measured ones, and within 25% four times in five, though small ones can be far off."}, "notes": ["The gradients are for atoms at rest. Vzz is the tensor's principal value of largest size. A coupling is the size of eQVzz/h, for the isotope's tabulated quadrupole moment Q (Stone, IAEA, INDC(NDS)-0833, 2021). A site's number counts its element's sites in the structure's order.", "Spin–orbit coupling is left out, which can move the gradients at and beside Hf. In our tests it moved some heavy elements' by next to nothing, and Bi's in Bi₂Se₃ by over half."], "caution": "Some of these results are doubtful; see the notes after them.", "values": {"sites": {"Hf": {"Vzz_1e21_V_per_m2": -6.79, "asymmetry": 0.0, "isotope": "177Hf", "quadrupole_coupling_size_MHz": 553, "highest_NQR_line_MHz": 119}, "Ti": {"Vzz_1e21_V_per_m2": -1.5, "asymmetry": 0.0, "isotope": "49Ti", "quadrupole_coupling_size_MHz": 8.93, "highest_NQR_line_MHz": 1.91}, "As": {"Vzz_1e21_V_per_m2": -0.66, "asymmetry": 0.0, "Vzz_axis": "along c", "isotope": "75As", "quadrupole_coupling_size_MHz": 4.98, "highest_NQR_line_MHz": 2.49}, "P1": {"Vzz_1e21_V_per_m2": 0.9, "asymmetry": 0.0}, "P2": {"Vzz_1e21_V_per_m2": 0.95, "asymmetry": 0.0}}}, "structure": {"cell": {"a": 3.641, "c": 12.203}, "sites": [["Hf", "2d", "1/3", "2/3", 0.1185], ["Ti", "2d", "1/3", "2/3", 0.3949], ["As", "2d", "1/3", "2/3", 0.7383], ["P", "1a", 0, 0, 0], ["P", "1b", 0, 0, 0.5]], "relaxed_in": "r²SCAN", "starting_structure": "a calculated one from the Open Quantum Materials Database"}, "ground_state": {"method": "r²SCAN", "program": "dft", "energy_above_hull_meV_per_atom": 9, "magnetic_order": "none"}, "notes_on_the_results": {"notes": ["By Löwdin's projections, As's p orbital along the axis of Vzz holds 1.31 electrons, and the two across it 1.28 each on average. These counts move charge from anions to cations, so they compare only between sites with like neighbours, and to about 0.03 electron. In our tests an imbalance of under 0.2 electron followed the gradient poorly.", "At Hf, Ti, P1 and P2, a coarser mesh of k-points may change the gradient by up to a quarter, or by 0.04 × 10²¹ V/m² where it is small."]}, "run_times": {"this_property": ["r²SCAN single point with electric field gradients, 2 runs (8 atoms): 13 s (1,800 k-points) and 20 s (3,388 k-points) on 16 vCPUs (Intel Xeon).", "r²SCAN single point (8 atoms, 784 k-points): 48 s on 4 vCPUs (Intel Xeon).", "Together these used 12 vCPU-minutes."]}}